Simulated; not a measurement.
{"formula": "LaTc2Al2B", "space_group": "P4/mmm", "property": "optical response and colour of a metal", "method": {"name": "r²SCAN", "program": "dft", "known_error": "In our tests on 21 metals, its reflectance near 633 nm missed the measured one by 4 percentage points in the median, but by 19 to 28 in copper, TiN and AuAl₂, and in an earlier test by 38 in VN."}, "notes": ["The spectrum is that of independent particles, without local fields or spin–orbit coupling. The free electrons' damping isn't calculated, but taken as 0.1 eV. The transitions between bands are smeared by 0.1 eV, and their lifetimes, which would smooth peaks and dips, are left out.", "A reflectance is a flat surface's at normal incidence, and the colour is that of its mirror reflection in daylight. They and ε are means over polarisations. The film is free-standing and has that mean ε, and the sunlight is AM1.5G. The sphere is far smaller than the wavelength, and a value for a range is a mean over photon energy. The dip is the lowest clear local minimum from 390 to 750 nm, and its place is only rough.", "These are the figures of the magnetic order that is given, and can change much with that order. The plasma energy and colour can be far off if the moments are false. r²SCAN misplaces the f levels of La, so the transitions from or to them are unreliable.", "The lowest plasmon is taken as the first energy at which ε₁ rises through zero with an ε₂ under 2, or under 5 if that zero is sharp. The strongest peak of energy loss can lie far higher. Over 8 eV ε₁ often grazes zero, so the plasmon can be many eV wide, and another zero could have counted. Its energy hasn't been tested against measurement."], "caution": "The crystal's structure or ground state is in some doubt; see the notes after the results.", "structure": {"cell": {"a": 4.275, "c": 5.696}, "sites": [["La", "1a", 0, 0, 0], ["Tc", "2e", 0, 0.5, 0.5], ["Al", "2h", 0.5, 0.5, 0.2471], ["B", "1b", 0, 0, 0.5]], "relaxed_in": "r²SCAN", "starting_structure": "a calculated one from the Alexandria database"}, "values": {"unscreened_plasma_energy_of_free_electrons_eV": 3.26, "least_unscreened_plasma_energy_over_polarisations_eV": 3.18, "polarisation_of_plasmon_and_onset": "none, as they are those of the mean ε", "lowest_plasmon_eV": 15.57, "interband_onset_eV": null, "reflectance_percent": {"450 nm": 37, "550 nm": 42, "633 nm": 54, "650 nm": 54}, "permittivity_at_633_nm": {"ε1": -3.4, "ε2": 14}, "dip_in_reflectance": {"wavelength_nm": 490, "reflectance_percent": 33}, "interband_ε2": {"0.5 eV": 43, "0.75 eV": 35, "1 eV": 36, "1.25 eV": 29, "1.5 eV": 24, "2 eV": 13, "3 eV": 12, "5 eV": 8.8}, "plasmonic_quality_−ε1/ε2_at_633_nm": 0.25, "colour_CIELAB": {"L*": 72, "a*": 10, "b*": 8, "C*": 13}, "sunlight_absorbed_by_an_opaque_piece_percent": 47, "daylight_through_a_10_nm_film_percent": 41, "width_of_hyperbolic_range_eV": 0.0, "absorption_of_a_small_sphere_in_water_um2_per_um3": {"400 to 700 nm": 19, "700 to 1350 nm": 5.7}, "mean_interband_ε2_from_800_to_2500_nm": 33}, "ground_state": {"method": "r²SCAN", "program": "dft", "energy_above_hull_meV_per_atom": 1, "magnetic_order": "ferromagnetic", "kind_of_order_is_decided_in_this_method": false}, "notes_on_the_results": {"notes": ["The free electrons' plasma energy is 3.26 eV (3.3 across c and 3.2 along c). The mean ε₁ first rises through zero at 0.75 eV, but with an ε₂ of 37 that is too damped to count as a plasmon. The lowest zero that is sharp, or has little loss, is the plasmon at 15.57 eV. By axis, the lowest plasmons are: none under 8 eV (a zero at 0.84 eV is too damped) across c and 5.73 eV (a zero at 0.65 eV is too damped) along c.", "Up to 8 eV, the mean ε₂ of the transitions between bands has local peaks of 12 at 3.0 eV and 8.4 at 7.0 eV. It is already over 1 at 0.3 eV, the lowest energy that is looked at, so no onset is given. A clear window, in which it stays under 1 just above the plasmon, is looked for only where the plasmon lies under 5 eV.", "At 633 nm, depending on the polarisation, it reflects 56% across c and 50% along c, a contrast of 6 points.", "Between 0.5 and 5 eV, a small sphere of it in water absorbs with its most prominent peak at 2.28 eV, where its cross-section for each volume is 25 μm² per μm³ and ε is −1.0 + 8.1i for the polarisation that absorbs most. By 5 eV that cross-section has risen further, to 52. The sphere's plasmon needs ε₁ near −3.5 and a small ε₂.", "From 6.31 eV to 7.03 eV, ε₁ is negative for one polarisation and positive for another, and that is the widest of several such stretches. But to count as hyperbolic it has to be larger in size than ε₂ in both, and no such range is 0.05 eV wide. Within that stretch it comes nearest at 6.84 eV, where ε is 1.2 + 8.4i across c and −0.42 + 6.2i along c.", "The remaining notes are on the crystal's structure and ground state.", "The magnetic order is undecided, since the lowest states are too close to rank with confidence. DFT often gives a metal weak moments that the real one lacks, so this one's may not be real."]}, "run_times": {"this_property": ["r²SCAN single point with independent-particle optics (6 atoms, 768 k-points, 384-point k-mesh for the optics, 80 bands, k·p interpolation between the k-points, spin-polarised): 1.9 min on 4 vCPUs (Intel Xeon)."]}}